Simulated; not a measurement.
{"formula": "K2EuO3", "space_group": "C2/c", "property": "relaxed structure and formation energy", "method": {"name": "r²SCAN", "program": "dft", "known_error": "On oxides and halides in our tests, it missed measured formation enthalpies by 0.07 eV per atom and volumes by 1% on average. Its competing phases and elements may have used any of our builds. Put on one zero, their energies agreed within 0.13 meV per atom in nine of ten, but about one magnetic run in fifty ended in another state."}, "notes": ["A learned potential took the relaxation's first steps, and DFT finished it. No distortion of lower symmetry was looked for, except any that an order of spins or orbitals brings, so the crystal may be unstable against one.", "The hull is built from a list of measured and predicted phases of these elements, in the same method. Most of those were relaxed by a learned potential and then loosely by DFT, which in a few left the potential's cell as it was.", "A label such as K1 counts that element's sites, in the structure's order.", "The formation energy is relative to bcc K, distorted bcc Eu (antiferromagnetic in r²SCAN) and O₂ molecules.", "Our list of phases has no other structure of this formula, so none was compared.", "r²SCAN puts Eu's filled 4f levels too high, which narrows the gap of a compound of divalent Eu or closes it, and its volume can be 5% too small. It also binds trivalent Eu too weakly, by about 0.6 eV for each Eu atom beyond its usual error, in our test against measurement.", "Beside the open 4f shell of trivalent Ce, Eu or Yb, the gap in r²SCAN usually opens at the 4f levels, and was 4 to 8 times too narrow in our tests on five oxides.", "r²SCAN can choose the wrong magnetic order, or give one to a crystal that really has none."], "caution": "Some of these results are doubtful; see the notes after them.", "values": {"formation_energy_eV_per_atom": -2.051, "energy_above_hull_meV_per_atom": 49, "cohesive_energy_eV_per_atom": 4.12, "band_gap_eV": 0.15, "gap_is_direct": true, "least_direct_gap_eV": 0.15, "density_g_per_cm3": 4.47, "volume_Å3_per_atom": 17.22, "magnetic_order": "ferromagnetic", "kind_of_order_is_decided_in_this_method": false, "net_moment_μB_per_formula_unit": 5.0, "dimensions_of_bonding": 3, "is_polar": false, "nearest_neighbours_Å": {"Eu–O": 2.25, "K–O": 2.6}, "neighbours": {"K1": "6 O (2 at 2.60, 2 at 2.92 and 2 at 2.94 Å, the nearest two 180° apart) [KO₆ octahedron, uneven bonds, angles 75 to 105°]", "K2": "6 O at 2.67 Å [KO₆ octahedron, angles 78 to 102°]", "K3": "6 O at 2.63 to 2.96 Å [KO₆ octahedron, uneven bonds, angles 73 to 108°]", "Eu1 and Eu2": "6 O at 2.25 to 2.32 Å [EuO₆ octahedron, angles 75 to 96°]", "O1, O2 and O3": "2 Eu at 2.25 to 2.32 Å (103 to 104° apart) and 4 K at 2.60 to 2.96 Å"}, "shortest_distances_of_other_pairs_Å": {"K–K": 3.34, "K–Eu": 3.59, "Eu–Eu": 3.59}, "lowest_mixture_of_other_formulas": [{"formula": "KEuO2", "space_group": "R-3m", "share_of_atoms": 0.667, "formation_energy_eV_per_atom": -2.56, "structure_is_from": "the Materials Project"}, {"formula": "K2O2", "space_group": "Cmce", "share_of_atoms": 0.333, "formation_energy_eV_per_atom": -1.18, "structure_is_from": "the Materials Project"}], "energy_above_that_mixture_meV_per_atom": 49}, "structure": {"cell": {"a": 6.217, "b": 10.786, "c": 12.503, "beta": 99.67}, "sites": [["K", "4c", 0.25, 0.25, 0], ["K", "4e", 0, 0.5862, 0.25], ["K", "8f", 0.2329, 0.4226, 0.5], ["Eu", "4e", 0, 0.2535, 0.25], ["Eu", "4e", 0, 0.9202, 0.25], ["O", "8f", 0.0832, 0.0824, 0.1521], ["O", "8f", 0.1588, 0.2225, 0.6519], ["O", "8f", 0.1526, 0.3936, 0.1515]], "relaxed_in": "r²SCAN", "before_relaxation": {"source": "a guess, made by putting other elements into another crystal's structure, and relaxing or resizing it with learned potentials", "space_group": "C2/c", "cell": {"a": 6.197, "b": 10.833, "c": 12.526, "beta": 100.02}, "sites": [["K", "4c", 0.25, 0.25, 0], ["K", "4e", 0, 0.5868, 0.25], ["K", "8f", 0.2323, 0.4223, 0.4994], ["Eu", "4e", 0, 0.2524, 0.25], ["Eu", "4e", 0, 0.9199, 0.25], ["O", "8f", 0.0816, 0.0862, 0.1504], ["O", "8f", 0.1559, 0.2219, 0.6505], ["O", "8f", 0.1557, 0.3951, 0.1511]]}}, "notes_on_the_results": {"notes": ["Through its 6 O, each Eu shares edges with 3 Eu. That count leaves out K.", "The relaxed crystal is itself among the listed phases, one built by analogy with a form of K₂TbO₃.", "Its Eu has a moment of about 6 μB, which marks it as trivalent, or nearly so. The real trivalent ion has no moment in its ground state, since its orbital moment, which is left out here, cancels its spin. r²SCAN also puts its one empty majority-spin 4f level at or just above the Fermi level, which closes any real gap or makes it far too narrow.", "The magnetic order is undecided, since the lowest states are too close to rank with confidence.", "The band gap is direct, at the zone-boundary point k = (0.5, 0.5, −0.5). Both edges of the gap belong to the majority spin. Here k is in the reciprocal axes of the conventional cell."]}, "run_times": {"relaxation_and_ground_state": ["The learned potential PET-OMat, first guess at the structure, which DFT may not use (24 atoms): 8 s on 4 vCPUs (Intel Xeon).", "r²SCAN single point, 31 runs (spin-polarised): from 11 s (24 atoms, 50 k-points, light settings) to 93 s (48 atoms, 36 k-points, light settings) on 16 vCPUs, summing to 19 min.", "r²SCAN relaxation (24 atoms, 50 k-points, spin-polarised, 6 steps): 41 s on 16 vCPUs (Intel Xeon).", "r²SCAN single point with band energies, 3 runs (24 atoms, 96 k-points, spin-polarised): from 56 s (bands at 15 k-points) to 2.0 min (bands at 119 k-points) on 16 vCPUs (Intel Xeon), summing to 4.1 min.", "Together these used 6.3 vCPU-hours."]}}